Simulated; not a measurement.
{"formula": "FePd3Zn2", "space_group": "P4/mmm", "property": "electric field gradients and quadrupole couplings", "method": {"name": "r²SCAN", "program": "our DFT code", "known_error": "In our tests on 74 crystals, none a known magnet or with a U, 83 quadrupole couplings lay typically 10% from the measured ones, but small ones can be far off, and in four salts with nearly degenerate d orbitals Fe's Mössbauer splittings were mostly 1.6 to 3 times too large."}, "notes": ["The gradients are for atoms at rest. Vzz is the tensor's principal value of largest size. A coupling is the size of eQVzz/h, for the isotope's tabulated quadrupole moment Q (Stone, IAEA, INDC(NDS)-0833, 2021). A site's number counts its element's sites in the structure's order.", "The gradients are those of the magnetic state, whose order, uneven filling of the orbitals or slight distortion can give a site a gradient or an asymmetry that the structure's symmetry forbids. Where it makes a site's atoms differ, the largest is given. An NQR line leaves out the hyperfine field of that order, which would split it.", "The remaining notes are on the crystal's structure and ground state.", "r²SCAN puts the magnetic metals Cr, Fe and Co too low in energy beside many of their compounds, so one that has been made can seem unstable, most of all where that element is among its competing phases.", "r²SCAN can give a metal moments that are too large, or that the real one lacks, and can choose the wrong order."], "caution": "Some of these results are doubtful; see the notes after them.", "values": {"sites": {"Fe": {"Vzz_1e21_V_per_m2": 3.45, "asymmetry": 0.0}, "Pd1": {"Vzz_1e21_V_per_m2": 5.47, "asymmetry": 0.0, "isotope": "105Pd", "quadrupole_coupling_size_MHz": 87.3, "highest_NQR_line_MHz": 26.2}, "Pd2": {"Vzz_1e21_V_per_m2": 3.46, "asymmetry": 0.0, "isotope": "105Pd", "quadrupole_coupling_size_MHz": 55.2, "highest_NQR_line_MHz": 16.6}, "Zn": {"Vzz_1e21_V_per_m2": -1.78, "asymmetry": 0.0, "Vzz_axis": "along c", "isotope": "67Zn", "quadrupole_coupling_size_MHz": 5.26, "highest_NQR_line_MHz": 1.58}}}, "structure": {"cell": {"a": 2.833, "c": 10.378}, "sites": [["Fe", "1a", 0, 0, 0], ["Pd", "1d", 0.5, 0.5, 0.5], ["Pd", "2h", 0.5, 0.5, 0.1689], ["Zn", "2g", 0, 0, 0.3345]], "relaxed_in": "r²SCAN", "starting_structure": "a calculated one from the Alexandria database"}, "ground_state": {"method": "r²SCAN", "program": "our DFT code", "energy_above_hull_meV_per_atom": 22, "magnetic_order": "antiferromagnetic", "kind_of_order_is_decided_in_this_method": false}, "notes_on_the_results": {"notes": ["The gradient at Pd1 and Pd2 is what is left of large parts that cancel. In our repeats of gradients over 0.3 × 10²¹ V/m² that passed our other checks, our DFT code's and VASP's sizes differed by over a quarter at 3 of 36 sites of Pd and 12 of 55 of Pt.", "At Fe, Pd1 and Pd2, a coarser mesh of k-points may change the gradient by up to a quarter, or by 0.04 × 10²¹ V/m² where it is small.", "The remaining notes are on the crystal's structure and ground state.", "The magnetic order is undecided, since the lowest states are too close to rank with confidence."]}, "run_times": {"this_property": ["Our DFT code, r²SCAN single point with electric field gradients, 2 runs (12 atoms, spin-polarised): 32 s (576 k-points) and 41 s (1,156 k-points) on 16 vCPUs."]}}